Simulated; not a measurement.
{"fragment": "O", "formula": "O", "face": "η₂-CuAl(001)", "about": "Part of a network of reactions for the thermal atomic layer deposition of CuAl on itself. The slab was cut from the crystal at rev-vdW-DF2's lattice (a = 12.064, b = 4.085, c = 6.914 Å), and is 11.3 Å thick, with its lowest 70% of atoms held and Al and Cu outermost. That cell is monoclinic, with β = 124.9°. In rev-vdW-DF2 it had the lowest surface energy of 43 endings of 6 low-index faces that aren't polar, each in its smallest cell, at chemical potentials midway between those of the film's equilibria with its two neighbouring solids. In rev-vdW-DF2's tests of this slab with Cl, CO and an adatom, a finer k-mesh than the energies' moved an energy of adsorption by up to 0.02 eV (1.6%), a wider cell (where the site was the same) by 0.01 eV (1.1%), and more held layers by 0.05 eV (3.6%), where the percentages are of those energies' mean size. The film is taken to be this form of the crystal, though it may grow in another, or be amorphous.", "method": "Plane-wave PAW DFT. rev-vdW-DF2 made the structures and vibrations, from starts that learned potentials proposed, and r²SCAN+rVV10, optB88-vdW and RPBE are single points on those structures. optB88-vdW is close kin to rev-vdW-DF2, so their agreement shows little, and RPBE has no dispersion, so it binds large fragments too weakly. A star marks what is adsorbed. Each fragment is alone in its cell on a clean face, where a film that grows is crowded and rough. Energies are electronic, with no zero-point energy unless they say so. The slab is Al60Cu55, with its lowest 80 atoms held, in a cell of 1.23 nm² by 25 Å, with a dipole correction. Its k-mesh is 2×2 shifted for structures and 3×3 shifted for energies, which are extrapolated from a Gaussian smearing of 0.2 eV. Each energy had a search for lower electronic states. rev-vdW-DF2's also tested for a magnet, and the other methods have spin only where it found one. Free molecules and solids were relaxed in rev-vdW-DF2 too, in cells and meshes of their own, and each method has one cutoff for them and the slab. Atoms count as bonded within 1.22 times the sum of their covalent radii plus 0.1 Å, and hollows of different stacking aren't told apart. Wavenumbers are with the slab held still, so by the reduced mass the stretch of a bond to one of its atoms is too low, by up to about half where that atom is much the lighter.", "search": "The learned potential PET-MAD relaxed 32 starts, which were made by docking it at random sites. Another learned potential relaxed 48 more starts. DFT relaxed 2 of the proposed structures.", "known_errors": ["Against 9 binding energies of H, O and small molecules on Ru, Rh and Ir, derived from measurements, the mean absolute error was 0.33 eV (29% of the mean size) in rev-vdW-DF2, 0.49 (43%) in r²SCAN+rVV10, 0.33 (29%) in optB88-vdW and 0.29 (25%) in RPBE. In rev-vdW-DF2, all of them were too strong. RPBE's error is mostly that of NH₃ and two alkanes, which it binds too weakly or not at all. In rev-vdW-DF2, 7 differences between them of over 0.2 eV (0.61 on average) were 25% off, and 100% had the right sign. So rev-vdW-DF2 missed our pass mark (0.2 eV and 25%, with differences under 50% off and 85% right in sign). Trends between faces are barely tested. No measured case had a halogen, a precursor or a large ligand, or was on Mo or a compound.", "A random 75 early fragments were searched again, about three times as hard and from another seed. In rev-vdW-DF2 that found a state over 0.1 eV lower (3% of a mean formation energy) in 6 of them, by at most 0.8 eV. The larger ones among them had had about 50 to 65 starts on PET-MAD, where later ones have 112."], "formation_energy_eV": {"reaction": "H2O(g) → O* + H2(g)", "rev-vdW-DF2": -1.29, "r²SCAN+rVV10": -1.16, "optB88-vdW": -1.52, "RPBE": -0.94, "range": "0.58 eV, 47% of their mean size (0.36 eV without RPBE)", "signs": "agree"}, "in_rev-vdW-DF2": {"bonded": "O to 2 Al", "bonds_to_the_slab_Å": {"O1–Al(s)": [1.77, 1.77]}, "bader_charge_e": -1.62, "work_function_eV": {"clean": 4.09, "with_it": 4.38}, "largest_move_of_a_slab_atom_Å": 0.65, "wavenumbers_cm-1": "165 445 589", "poses_and_their_eV_above_it_on_the_structures_mesh": [["O to 2 Al", 0.0], ["O to 2 Al", 0.22]], "structure_Å": "O1 0.00 0.00 1.24; Al(s) 1.33 0.63 0.26; Al(s) -1.35 -0.67 0.32"}, "run_times": ["a search for a fragment's poses with the learned potential PET-MAD (116 atoms): 120 s on 16 vCPUs (Intel Xeon).", "relaxations with a learned potential, and not DFT (116 atoms): 6 s on one shared H100.", "rev-vdW-DF2 relaxation of a slab, 3 runs (115 to 116 atoms): 66 to 109 s each on 16 vCPUs (AMD EPYC, Intel Xeon).", "rev-vdW-DF2 single point on a slab, with a search for lower electronic states, 3 runs (115 to 116 atoms): 31 to 521 s each on 16 vCPUs (AMD EPYC).", "r²SCAN+rVV10 single point on a slab, with a search for lower electronic states, 2 runs (115 to 116 atoms): 393 to 564 s each on 16 vCPUs (Intel Xeon).", "optB88-vdW single point on a slab, with a search for lower electronic states, 2 runs (115 to 116 atoms): 45 to 120 s each on 16 vCPUs (AMD EPYC, Intel Xeon).", "RPBE single point on a slab, with a search for lower electronic states, 2 runs (115 to 116 atoms): 46 to 65 s each on 16 vCPUs (AMD EPYC).", "rev-vdW-DF2 force constants of an adsorbate by finite differences in the DFT code (116 atoms): 120 s on 16 vCPUs (AMD EPYC)."]}